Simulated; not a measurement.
{"formula": "Sr2GaSbS5", "space_group": "Cmc2_1", "property": "refractive index and optical absorption", "method": {"name": "r²SCAN by independent particles, moved to HSE06's gap, without excitons, local fields, phonons or spin–orbit coupling", "program": "dft", "known_error": "In our tests on 54 crystals with direct gaps over 1.2 eV, it missed the refractive index measured below the gap by 3% on average, while Abbe numbers were about a quarter too high, and absorption near the edge was often only half the measured."}, "notes": ["If p, d or f levels of Sb form a band edge, spin–orbit coupling mixes them, which can brighten a weak or forbidden transition, though not one that parity forbids, and can shrink the spread between polarisations.", "The onsets share the error of HSE06's gap. In our tests on 150 semiconductors to which it gave 1 to 4 eV, HSE06 missed the measured gap by 0.3 eV on average, and was up to about 1 eV too narrow in ionic ones.", "The remaining notes are on the crystal's structure and ground state.", "The gap in r²SCAN is typically 20 to 30% too narrow, by our tests."], "values": {"refractive_index_at_long_wavelengths": 2.56, "electronic_permittivity": 6.53, "refractive_index_at_589_nm": 2.78, "refractive_index_at_589_nm_by_polarisation": {"along a": 2.9, "along b": 2.66, "along c": 2.79}, "birefringence_at_long_wavelengths": 0.173, "birefringence_at_589_nm": 0.232, "abbe_number": null, "onset_of_direct_absorption_at_1_per_μm_eV": 2.45, "onset_above_band_gap_eV": 0.38, "onset_of_direct_absorption_at_10_per_μm_eV": 3.19, "direct_absorption_at_589_nm_per_μm": 0, "efficiency_of_an_ideal_solar_cell_0.5_μm_thick_by_direct_absorption_percent": 11.0}, "structure": {"cell": {"a": 3.949, "b": 17.59, "c": 12.548}, "sites": [["Sr", "4a", 0, 0.1132, 0], ["Sr", "4a", 0, 0.1268, 0.3528], ["Ga", "4a", 0, 0.452, 0.2653], ["Sb", "4a", 0, 0.202, 0.6461], ["S", "4a", 0, 0.0153, 0.6749], ["S", "4a", 0, 0.2858, 0.0006], ["S", "4a", 0, 0.3249, 0.3078], ["S", "4a", 0, 0.3405, 0.6745], ["S", "4a", 0, 0.4917, 0.9253]], "relaxed_in": "r²SCAN", "starting_structure": "a calculated one from the Alexandria database"}, "ground_state": {"method": "r²SCAN", "program": "dft", "energy_above_hull_meV_per_atom": 31, "magnetic_order": "none"}, "notes_on_the_results": {"notes": ["Every transition is moved up by 0.50 eV, which makes the least direct gap 2.36 eV, as in HSE06. The band gap in HSE06 is 2.06 eV, and without phonons nothing is absorbed between the two.", "The transition across r²SCAN's least direct gap, at Γ, is weak: its Kane energy 2|p|²/m is 0.59 eV, as a mean over polarisations (0.00 along a, 1.8 along b and 0.00 along c). The first transition at that point whose mean Kane energy is 1 eV or more lies 1.33 eV higher.", "Some polarisation reaches 1 per μm at 2.37 eV, and at 2.81 eV all of them do, a spread of 0.45 eV. By axis, it is first reached at 2.81 eV along a, 2.37 eV along b and 2.55 eV along c.", "Up to 9 eV, the mean ε₂, smoothed, has peaks of 6.8 at 3.9 eV, 9.4 at 5.1 eV and 7.6 at 6.4 eV.", "The mean index rises by 0.2496 from 656 to 486 nm, for an Abbe number of 7.2, which doesn't count, since the crystal absorbs at or near those wavelengths.", "Sunlight (AM1.5G) offers 13.2 mA/cm² above the band gap of 2.06 eV, of which a film 500 nm thick on a mirror, with no reflection at its front, absorbs 6.9 by direct transitions. With only the radiative loss of a perfect absorber with that gap, a film's efficiency would be 11.0%."]}, "run_times": {"this_property": ["HSE06 single point with band energies (18 atoms, 24 k-points, bands at 3 k-points): 64 s on 16 vCPUs (AMD EPYC).", "r²SCAN single point with independent-particle optics, 2 runs (18 atoms, 81 k-points): 66 s (1 k-point for the optics, 52 empty bands) and 39 min (100 empty bands) on 4 vCPUs (AMD EPYC).", "Together these used 2.9 vCPU-hours."]}}